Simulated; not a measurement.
{"formula": "Mg6MnVO8", "space_group": "P4/mmm", "property": "magnetocrystalline anisotropy and orbital moments", "method": {"name": "r²SCAN with spin–orbit coupling, in the projected form, by second variation", "program": "dft", "known_error": "On insulators with first-row d³ or high-spin d⁵ ions in our tests, it missed the measured anisotropy by up to 0.35 meV per magnetic atom. On eight of those in the DFT code, second variation missed by up to 0.13 meV, which was half of that crystal's measured value, and gave the wrong sign for one with a tiny anisotropy. r²SCAN has no unique form for spins that can tilt. On 60 random magnets with small cells, in the DFT code but with older PAW data and coarser k-meshes, the spin–orbit part in its multicollinear form, which we trust less, differed from the projected form's by a median of 21%, and had the other sign for 6. In the projected form, second variation came within 10% of self-consistent runs for 56 of the 58 of those that had both."}, "notes": ["These values belong to the calculated collinear order, which may well not be the real one, and another order would have others.", "The anisotropy is for 0 K, and includes the dipolar energy. We haven't tested the orbital moments against measurements.", "An element's sites are numbered as they come in the structure.", "The remaining notes are on the crystal's structure and ground state.", "In our tests on oxides, the gap in r²SCAN with a U missed measured ones by 0.5 eV on average, and was about as often too wide as too narrow.", "r²SCAN+U can choose the wrong magnetic order, or give one to a crystal that really has none."], "caution": "The crystal's structure or ground state is in some doubt; see the notes after the results.", "structure": {"cell": {"a": 4.258, "c": 8.52}, "sites": [["Mg", "1a", 0, 0, 0], ["Mg", "1c", 0.5, 0.5, 0], ["Mg", "4i", 0, 0.5, 0.2468], ["Mn", "1b", 0, 0, 0.5], ["V", "1d", 0.5, 0.5, 0.5], ["O", "2e", 0, 0.5, 0.5], ["O", "2f", 0, 0.5, 0], ["O", "2g", 0, 0, 0.242], ["O", "2h", 0.5, 0.5, 0.2456]], "relaxed_in": "r²SCAN+U (U = 1.7 eV on Mn and 1 eV on V)", "starting_structure": "a calculated one from the Materials Project"}, "values": {"anisotropy_constant_MJ_per_m3": 0.058, "anisotropy_energy_meV_per_magnetic_atom": 0.028, "easy_axis": "[110]", "hard_axis": "[1 −1 0]", "direction_is_clear_of_the_known_error": false, "orbital_moments_μB": {"spins along [110]": {"Mn": 0.003, "V": -0.023}, "spins along c": {"Mn": 0.004, "V": -0.022}}}, "ground_state": {"method": "r²SCAN+U", "program": "dft", "energy_above_hull_meV_per_atom": 36, "magnetic_order": "antiferromagnetic", "kind_of_order_is_decided_in_this_method": false}, "notes_on_the_results": {"notes": ["In the calculated order, spins are opposed in half of the Mn–V pairs at 3.01 Å and in all of the Mn–Mn pairs at 4.26 Å. The real crystal's pattern can be another.", "Spin–orbit coupling is added to the collinear state by second variation. In r²SCAN the spin moments within atomic spheres are Mn ±4.08, V ±2.16, O3 ±0.04 μB. This calculation leaves out the U, so its moments and gap differ from the ground state's. The magnetic atoms are taken to be those of Mn and V. Without spin–orbit coupling, and on a rough k-mesh, the gap is about 1.7 eV.", "The easiest direction comes out as [110]. Spins along c cost 0.0280 meV per magnetic atom more, and along [1 −1 0], the hardest, 0.1256. The barrier between the first two is K = 0.058 MJ/m³. K is less than semilocal functionals usually miss by in an insulator, so which direction is easier isn't settled. The order has less symmetry than the crystal, and these directions are for one of its domains.", "In meV per magnetic atom, the energy along c less that along [110] is made of −0.015 from spin–orbit coupling in second variation and +0.043 from the dipolar fields between the atoms (without a sample's shape). Half the change in each element's spin–orbit energy is Mg +0.000, Mn −0.015, V +0.000, O +0.000. That splits what two elements cause together equally between them, and would add up to the first part if second order were exact.", "Orbital moments are means over a site's atoms, projected on orthogonalised (Löwdin) atomic orbitals, in second variation, and positive where parallel to the atom's spin.", "The dipolar part is summed over the spin density of the run without spin–orbit coupling. It leaves out each atom's field on itself, taking an atom to be all the points that lie nearest to it. With touching spheres as the atoms, it would be +0.040 meV per magnetic atom, in place of +0.043.", "In its projected form, r²SCAN sees the spin density only along the direction that is being tested, so a tilt of the spins away from that direction has no exchange field.", "The finest k-mesh has 256 points, with a smearing of 0.05 eV. The directions are compared by their free energies at that smearing. The PAW data and the cutoff, of 594 eV, are the defaults of the DFT code.", "The remaining notes are on the crystal's structure and ground state.", "The lowest calculated mixture of competing phases rests on the fitted energy of Mn, with which that metal's compounds are usually off by 0.1 eV for each of its atoms, and seldom by over 0.3. Alloys and other metal-rich compounds of Mn are left out in r²SCAN+U, and one of them might lower the mixture.", "The magnetic order is undecided, since the lowest states are too close to rank with confidence.", "In rougher runs, whose k-points may differ, another magnetic order lies only 1.1 meV per Mn or V atom above the one that is given, and has a gap in r²SCAN+U that is about 0.4 eV narrower.", "In its magnetic order, a distortion strains the crystal by up to 0.4%, which is averaged out in the structure that is given."]}, "run_times": {"this_property": ["r²SCAN single point (32 atoms, 32 k-points, spin-polarised): 26 s on 4 vCPUs (Intel Xeon).", "NumPy and SciPy, dipolar sum over the spin density: 26 s on 4 vCPUs (Intel Xeon).", "r²SCAN single point with force-theorem magnetic anisotropy, continued from the converged state, 2 runs (32 atoms, 32 k-points, spin-polarised): 94 s and 5.5 min (256-point k-mesh for the non-self-consistent bands) on 4 vCPUs (Intel Xeon).", "Together these used 32 vCPU-minutes."]}}